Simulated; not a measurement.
{"formula": "CsBi2", "space_group": "Fd-3m", "property": "plasma frequency and Fermi velocity", "method": {"name": "r²SCAN+rVV10", "program": "The DFT code and BoltzTraP2 26.3.1", "known_error": "In our tests on 28 metals, its plasma frequencies missed the measured ones by 13% in the median and were mostly too high, most of all in the magnets Fe and FeSn, at 1.7 and 2.6 times the measured."}, "notes": ["BoltzTraP2 interpolated the bands from 220 irreducible k-points. The sums over the Fermi surface are at 300 K, without spin–orbit coupling. The plasma frequency is Drude's, unscreened. All electrons are taken to have one mean free path λ, which isn't calculated. Correlations that make electrons heavier are left out."], "structure": {"origin_choice": 2, "cell": {"a": 9.688}, "sites": [["Cs", "8a", 0.125, 0.125, 0.125], ["Bi", "16d", 0.5, 0.5, 0.5]], "relaxed_in": "r²SCAN+rVV10", "starting_structure": "a calculated one from the Materials Project"}, "values": {"plasma_frequency_eV": 6.14, "rms_fermi_velocity_1e5_m_per_s": 11.1, "resistivity_times_mean_free_path_1e-16_ohm_m2": 15.1}, "ground_state": {"method": "r²SCAN+rVV10", "program": "dft", "energy_above_hull_meV_per_atom": 0, "magnetic_order": "none"}, "notes_on_the_results": {"notes": ["On their own k-mesh, these sums have 0.44 states per eV and atom at the Fermi level.", "The remaining notes are on the crystal's structure and ground state.", "An estimate puts this formula's other structure higher. It rests on a stored DFT result in the DFT code's r²SCAN, shifted by a fit to the scale of the DFT code's r²SCAN+rVV10. Only the shift depends on a structure that a learned potential relaxed."]}, "run_times": {"this_property": ["r²SCAN+rVV10 single point with band energies, 4 runs (6 atoms): from 8 s (6×6×6 k-mesh, bands at 20 k-points) to 10 s (432 k-points, bands at 45 k-points) on 4 vCPUs (AMD EPYC), summing to 36 s.", "r²SCAN+rVV10 single point with band energies, 7 runs (6 atoms): from 6 s (432 k-points, bands at 104 k-points) to 17 s (6×6×6 k-mesh, bands at 104 k-points) on 16 vCPUs, summing to 82 s.", "BoltzTraP2, band interpolation and Boltzmann transport, 4 runs (6 atoms, 4 bands): from 9 s (20 irreducible k-points) to 12 s (104 irreducible k-points) on 4 vCPUs (AMD EPYC), summing to 42 s.", "Together these used 27 vCPU-minutes."]}}